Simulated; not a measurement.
{"formula": "C7H6CuIN4", "space_group": "C2", "property": "Seebeck coefficient against doping and temperature", "of": {"carriers": "holes"}, "method": {"name": "Boltzmann equation at a constant relaxation time, on r²SCAN's bands with spin–orbit coupling and without rVV10", "program": "The DFT code and BoltzTraP2 26.3.1", "known_error": "In our only tests with gaps over 1 eV in r²SCAN, on three oxides and TiCoSb, whose gaps reach 2.2 eV, it fell short of all 14 measured coefficients, typically by a third. Our checks add no k-points between the lines that a note describes, so a value can occasionally be off by several times what they show, above all where many bands cross near an edge, as in a supercell."}, "notes": ["Each mass is that of one parabolic band with as many holes and the same conductivity or Seebeck coefficient.", "While one sign of carrier conducts, the coefficient depends on how the relaxation time changes with energy, and not on its length. The second set of values has scattering in proportion to the density of states, which in doped crystals missed measurements by more, nearly always falling short, and sometimes had the wrong sign.", "The highest power factor is sought among the dopings of 10¹⁷ to 10²¹ per cm³ that give the coefficient the carriers' own sign, and leave the Fermi level within 0.5 eV of the gap.", "Doping only moves the Fermi level in the static crystal's bands, which is crude at 10²¹ per cm³. Phonon drag and polarons are left out, and whether the crystal can be so doped or so heated isn't calculated.", "The remaining notes are on the crystal's structure and ground state.", "r²SCAN binds monovalent Cu in halides too weakly against divalent Cu and the metal, by 0.3 to 0.5 eV for each Cu atom in our tests against measurement. So it makes the real CuCl, CuBr and CuI unstable, and halides with less Cu too stable.", "r²SCAN+rVV10 puts Cu's and Ag's filled d levels too high, so such a compound's gap is typically 0.6 to 1.1 eV too narrow, and can close."], "caution": "Some of these results are doubtful; see the notes after them.", "structure": {"cell": {"a": 20.887, "b": 6.067, "c": 7.303, "beta": 102.88}, "sites": [["Cu", "2a", 0, 0.003, 0], ["Cu", "2b", 0, 0.0844, 0.5], ["C", "4c", 0.0914, 0.4257, 0.4123], ["C", "4c", 0.0981, 0.3479, 0.1276], ["C", "4c", 0.1641, 0.8518, 0.3756], ["C", "4c", 0.1664, 0.6623, 0.2712], ["C", "4c", 0.2105, 0.013, 0.3671], ["C", "4c", 0.2446, 0.4789, 0.7446], ["C", "4c", 0.2472, 0.2813, 0.8425], ["N", "4c", 0.0542, 0.253, 0.3587], ["N", "4c", 0.0581, 0.2051, 0.1765], ["N", "4c", 0.1203, 0.4902, 0.2714], ["N", "4c", 0.2092, 0.623, 0.1657], ["H", "4c", 0.0978, 0.5074, 0.5465], ["H", "4c", 0.1109, 0.3575, -0.007], ["H", "4c", 0.1268, 0.8747, 0.4561], ["H", "4c", 0.2107, 0.1649, 0.4454], ["H", "4c", 0.2086, 0.6034, 0.7584], ["H", "4c", 0.2133, 0.2481, 0.932], ["I", "4c", 0.0655, 0.8283, 0.7791]], "relaxed_in": "r²SCAN+rVV10", "starting_structure": "a measured one from the Crystallography Open Database"}, "values": {"net_doping_per_cm3": [1e+18, 1e+19, 1e+20, 1e+21], "seebeck_coefficient_microvolt_per_K": {"300 K": [700, 502, 304, 113], "600 K": [755, 557, 358, 158], "900 K": [755, 584, 385, 184]}, "seebeck_coefficient_with_scattering_by_density_of_states_microvolt_per_K": {"300 K": [664, 466, 268, 75], "600 K": [735, 537, 339, 143], "900 K": [748, 576, 378, 181]}, "seebeck_coefficient_by_axis_microvolt_per_K": {"best conducting": {"300 K": [717, 519, 321, 126], "600 K": [764, 566, 367, 165], "900 K": [786, 589, 391, 189]}, "second": {"300 K": [659, 461, 262, 67], "600 K": [723, 524, 326, 126], "900 K": [634, 558, 361, 161]}, "third": {"300 K": [684, 486, 292, 127], "600 K": [763, 564, 366, 170], "900 K": [702, 591, 394, 194]}}, "conductivity_over_relaxation_time_1e18_per_ohm_m_s": {"300 K": [0.0027, 0.027, 0.26, 2.0], "600 K": [0.0014, 0.014, 0.14, 1.2], "900 K": [0.00097, 0.0095, 0.093, 0.82]}, "conductivity_over_relaxation_time_by_axis_1e18_per_ohm_m_s": {"best conducting": {"300 K": [0.0057, 0.057, 0.56, 4.7], "600 K": [0.0034, 0.034, 0.33, 2.9], "900 K": [0.0023, 0.023, 0.23, 2.0]}, "second": {"300 K": [0.0024, 0.024, 0.22, 1.3], "600 K": [0.00094, 0.0093, 0.091, 0.68], "900 K": [0.00058, 0.0054, 0.053, 0.43]}, "third": {"300 K": [3.8e-05, 0.00038, 0.0036, 0.025], "600 K": [2e-05, 0.0002, 0.002, 0.017], "900 K": [1.5e-05, 0.00014, 0.0014, 0.012]}}, "undoped_seebeck_coefficient_microvolt_per_K": {"900 K": -330}, "undoped_seebeck_coefficient_with_scattering_by_density_of_states_microvolt_per_K": {"900 K": -346}, "undoped_seebeck_coefficient_by_axis_microvolt_per_K": {"best conducting": {"900 K": -823}, "second": {"900 K": 837}, "third": {"900 K": -778}}, "undoped_conductivity_over_relaxation_time_1e18_per_ohm_m_s": {"900 K": 0.00023}, "undoped_conductivity_over_relaxation_time_by_axis_1e18_per_ohm_m_s": {"best conducting": {"900 K": 0.00048}, "second": {"900 K": 0.00021}, "third": {"900 K": 8.7e-06}}, "undoped_carriers_of_each_sign_per_cm3": {"900 K": 8.3e+16}, "fermi_level_below_the_valence_band_top_eV": {"300 K": [-0.16, -0.1, -0.04, 0.03], "600 K": [-0.38, -0.26, -0.14, -0.01], "900 K": [-0.61, -0.43, -0.26, -0.07]}, "conductivity_mass_in_electron_masses": {"300 K": [10, 10, 11, 14], "600 K": [20, 20, 20, 24], "900 K": [30, 30, 30, 34]}, "seebeck_mass_in_electron_masses": {"300 K": [5.0, 5.0, 4.9, 4.2], "600 K": [3.8, 3.8, 3.7, 3.3], "900 K": [3.1, 3.1, 3.1, 2.8]}, "highest_power_factor_over_relaxation_time_1e10_W_per_m_K2_s": {"300 K": 3.4, "600 K": 3.2, "900 K": 2.8}, "doping_at_that_power_factor_per_cm3": {"300 K": 4e+20, "600 K": 6e+20, "900 K": 8e+20}, "seebeck_coefficient_at_that_power_factor_microvolt_per_K": {"300 K": 188, "600 K": 198, "900 K": 201}, "gap_of_these_bands_eV": 1.63}, "ground_state": {"method": "r²SCAN+rVV10", "program": "dft", "energy_above_hull_meV_per_atom": 243, "magnetic_order": "none"}, "notes_on_the_results": {"notes": ["The undoped crystal's own electrons and holes change the coefficient by 10 μV/K or more up to 10¹⁸ per cm³ at 900 K, and the second set's often at heavier doping and lower temperature too. Those values hang on the gap, and on giving electrons and holes the same relaxation time. r²SCAN usually makes a gap too narrow. HSE06 gives these bands a gap of 2.79 eV.", "The holes are so heavy that they may hop rather than move in bands, which the calculation assumes.", "The bands have a gap of 1.63 eV, against a gap of 1.66 eV without spin–orbit coupling.", "Within 0.3 eV of their top, the valence bands have maxima at Γ (one valley), at Γ (one valley, 0.08 eV lower), at the zone-boundary point k = (1, 0, −0.5) (one valley, in one spin–orbit branch, 0.23 eV lower), at the zone-boundary point k = (0.5, 0.5, −0.5) (one valley, in one spin–orbit branch, 0.28 eV lower) and further off at other points. Here k is in the reciprocal axes of the conventional cell. Valleys with a barrier of under 15 meV between them count as one. Where the coupling parts the spins, a valley that is named for a point may lie beside it. Where two bands cross, the interpolation can make the crossing look like a valley.", "The sums count the calculated bands' states within 1.2 eV of the band edges, with BoltzTraP2's limit on the Fermi function's argument (fd._FD_XMAX) set to 60. For the second set, our script finds the mean squared velocity at each energy in bins of 0.005 meV, on up to eight randomly shifted k-meshes.", "BoltzTraP2 interpolated the bands from 226 k-points that symmetry leaves distinct, and misses further points near the edges by about 2 meV. The crystal's lattice planes lie up to 10.2 Å apart, so each k-point near a band edge was put on a line of 16 across the zone, at right angles to those planes. As a check, the sums were repeated with lines of half as many, and with a Fourier series that is smoother from one line to the next, each time with other random shifts. That changes the given tables of Seebeck coefficients and conductivities by 3% or less, with a coefficient's size taken as at least 86 μV/K and at most 500.", "The undoped values hang on the gap, and the coefficient above all on the assumption that electrons and holes have the same relaxation time. At 900 K they hold only for a perfect crystal, since a real one's defects can outnumber so few carriers. At 300 and 600 K so few carriers cross the gap that they aren't given.", "The values without an axis are for grains of all orientations side by side. In so low a symmetry the axes are the conductivity's principal ones, which are found anew at each doping and temperature. It can conduct under 5% as well along the third as it does at best, so the coefficient there is of little use."]}, "run_times": {"this_property": ["r²SCAN single point (38 atoms, 24 k-points): 19 s on 4 vCPUs (AMD EPYC).", "r²SCAN single point (38 atoms, 100 k-points): 24 s on 16 vCPUs (AMD EPYC).", "r²SCAN single point with band energies, 2 runs (38 atoms, 24 k-points): 18 s (bands at 41 k-points) and 26 s (bands at 56 k-points) on 16 vCPUs (AMD EPYC).", "r²SCAN+SOC single point with band energies, 2 runs (38 atoms, 24 k-points): 59 s (bands at 31 k-points) and 85 s (bands at 40 k-points) on 16 vCPUs (Intel Xeon).", "r²SCAN+SOC single point with band energies (38 atoms, 24 k-points, bands at 201 k-points): 6.8 min on 16 vCPUs (Intel Xeon).", "BoltzTraP2, band interpolation and Boltzmann transport, 3 runs (38 atoms, 28 bands): from 16 s to 23 s (both of those: 226 irreducible k-points) on 4 vCPUs (AMD EPYC), summing to 57 s.", "BoltzTraP2, band interpolation and search for valleys (38 atoms, 28 bands, 31 irreducible k-points): 3 s on 4 vCPUs (Intel Xeon).", "Together these used 2.8 vCPU-hours."]}}